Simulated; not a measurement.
{"formula": "Na2VCl6", "space_group": "P2_1/c", "property": "orbital make-up of the electronic states", "method": {"name": "r²SCAN+U (U = 1 eV on V), with Löwdin's projections of the states", "program": "our DFT code", "known_error": "In our tests on eleven compounds of Cr to Ni, VASP's U, which acts on other orbitals than our DFT code's, gave the d states 1 to 9 points more of the valence edge, in one made the lowest empty state another band's, and moved the d states' centre up by up to 0.4 eV and the anion's p down by up to 0.6 in the five where those were compared, while another choice of orbitals often changes a share by 10 to 60% of itself."}, "notes": ["Our DFT code projects the states on free atoms' orbitals, made orthogonal by Löwdin's method, and our own script averages over energy, so counts and shares are approximate.", "A shell's centre is the mean energy of the middle 80% of its filled states, over all its element's atoms, and its marks are the means around their 10% and 90% points. Its count includes its share of the bonds, so a formally empty shell has one too.", "Energies are from the valence-band top, and states are counted down to −17 eV. A shell may have gaps between its marks, so its centre is a mean and needn't be a level. Weight in a distant band can pull a mark far out, and the centre too.", "The U lowers the filled states of the shell that it acts on and raises the empty ones, so these figures depend on its size.", "The shares of the highest filled and the lowest empty state are means over any states that are degenerate with them. Those within 0.3 eV can differ, since a flatter band nearby can outweigh that state.", "The rest of the states lies in shells that aren't named, such as most elements' outer s, or in no orbital, as between the atoms. Most metals' empty p shells aren't projected on, so their neighbours' counts and shares take in part of that weight.", "The remaining notes are on the crystal's structure and ground state.", "In our tests on five chlorides and bromides, the gap in r²SCAN with a U was up to 1.5 eV too narrow.", "r²SCAN+U can choose the wrong magnetic order, or give one to a crystal that really has none.", "A U can give moments to a compound with one d electron that really has none, as it does the metal SrVO₃, and VO₂, whose ions really pair."], "caution": "The crystal's structure or ground state is in some doubt; see the notes after the results.", "structure": {"cell": {"a": 6.545, "b": 6.868, "c": 11.089, "beta": 122.22}, "sites": [["Na", "4e", 0.3082, 0.0995, 0.7716], ["V", "2a", 0, 0, 0], ["Cl", "4e", 0.103, 0.0294, 0.2342], ["Cl", "4e", 0.219, 0.7156, 0.0586], ["Cl", "4e", 0.3446, 0.1811, 0.0565]], "relaxed_in": "r²SCAN+U (U = 1 eV on V)", "starting_structure": "a calculated one from the Alexandria database"}, "values": {"filled_shells": {"V 3d": {"electrons_per_atom": 3.3, "centre_eV": -2.57, "lower_mark_eV": null, "upper_mark_eV": -0.2}, "Cl 3p": {"electrons_per_atom": 5.5, "centre_eV": -1.83, "lower_mark_eV": -3.3, "upper_mark_eV": -0.6}}, "shares_within_0.3_eV_of_the_valence_band_top_percent": {"V 3d": 53, "Cl 3p": 45, "the rest": 2}, "shares_within_0.3_eV_of_the_conduction_band_bottom_percent": {"V 3d": 76, "Cl 3p": 22, "the rest": 2}, "shares_of_the_highest_filled_state_percent": {"V 3d": 54, "Cl 3p": 45, "the rest": 1}, "shares_of_the_lowest_empty_state_percent": {"V 3d": 78, "Cl 3p": 20, "the rest": 2}, "other_spins_edge_below_the_valence_band_top_eV": 0.38, "other_spins_edge_above_the_conduction_band_bottom_eV": 0.81, "top_and_bottom_have_opposite_spins": false}, "ground_state": {"method": "r²SCAN+U", "program": "our DFT code", "energy_above_hull_meV_per_atom": 0, "magnetic_order": "ferromagnetic", "kind_of_order_is_decided_in_this_method": false}, "notes_on_the_results": {"notes": ["Part of V 3d lies far down, among the s bands, which pull its lower mark down to −5.6 eV, so that isn't given as a value.", "The remaining notes are on the crystal's structure and ground state.", "Learned potentials relaxed some other structures of this formula and put them higher, and DFT didn't calculate them, so one may still be lower.", "The magnetic order is undecided, since the lowest states are too close to rank with confidence.", "The gap depends on the order: in r²SCAN+U and on the same k-points, another state, with opposed spins and no net moment, has a gap that is 0.09 eV wider.", "The electrons with a U may settle in several states, and this is the lowest that a search found in this cell."]}, "run_times": {"this_property": ["Our DFT code, r²SCAN+U single point with density of states (18 atoms, 48 k-points, 432-point k-mesh for the density of states, spin-polarised): 58 s on 16 vCPUs (AMD EPYC)."]}}